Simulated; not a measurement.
{"subject": "Diffusion of one V adatom on W(211)", "series": ["Adatoms on W(211), in which the adatom changes", "V adatoms on metals' bcc (211) faces, in which the substrate's metal changes"], "substrate": "The cell has W₈₄ and one adatom, in 10.93 × 13.38 Å at 90°, and is 23.1 Å high. It was cut from the bcc crystal (a = 3.154 Å in PBEsol), with close-packed rows along x, and its lowest 36 atoms are held. The clean slab was relaxed in each semilocal method, also from one random shake, which found nothing lower by over 0.02 eV. No other reconstruction was tried, whatever the real face does.", "method": {"PBEsol": "Plane-wave PAW in the DFT code, with a cutoff of 420 eV (the middle of a smooth one), 3 × 3 k-points centred on Γ, Gaussian smearing of 0.15 eV extrapolated to zero, and a dipole correction. Spin is collinear, with a free moment. Each site and saddle is converged to 0.03 eV/Å on DFT's own forces, and each saddle's DFT curvature along its path is negative or nearly zero, unless a doubt says otherwise. Forces had an SCF tolerance of 1e-6 eV an atom, which is looser than the default. Each energy had the default, and the program's search for lower electronic states. In a magnetic slab that search keeps the order of the slab's moments.", "r²SCAN+rVV10": "Converged in the same way at its own lattice constant (+0.2%), with a cutoff of 450 eV. Its points began at PBEsol's, and it had no search of its own for other sites or paths.", "RPBE": "Converged in the same way at its own lattice constant (+1.4%), with a cutoff of 420 eV. It had a search of its own, from PBEsol's paths.", "search": "The learned potential PET-OMat-S v1.0.0, corrected to this case's 47 PBEsol points, proposed the structures. From 9 unlike places it found 1 site and traced 2 paths between sites, and 2 exchanges with one surface atom, of which DFT followed the lowest if it came within about 0.6 eV of the hops. Every energy here is DFT's, but which sites a saddle joins, and the stability of each point in other directions, rest on that corrected potential.", "left_out": "The energies have no zero-point or thermal part, and no spin–orbit coupling. The cell is neutral, and the surface has no defects but those named."}, "known_errors": ["Against 87 measured barriers on flat faces, mostly of metals, r²SCAN+rVV10's median error is 26% (0.08 eV), more often too high than too low, which misses our mark of 20%. Between cases that share an adatom or a substrate and differ by over 0.1 eV, it has the right order in 169 of 186 pairs, with a mean error of 47% of the mean difference. The measurements have errors too, and those of different laboratories sometimes differ severalfold. On the 67 that all three have, the median errors are 25% in r²SCAN+rVV10, 26% in PBEsol and 19% in RPBE.", "Against 26 measured adsorption energies of metal atoms, nearly all on metals, r²SCAN+rVV10's median error is 26% (0.53 eV; always guessing the measured median gives 15%), and it binds too strongly in 21. That misses our mark of 10%.", "A harder search from other starts, begun on another potential, was made for 24 random cases of this sort. It changed none of 31 barriers by over 0.03 eV, and 2 more had a value in only one of the searches. Rearranged structures are only met by chance, and it met one over 0.1 eV below the usual search's lowest in 1 of those cases. In one its lowest site was 1.6 eV (20%) higher.", "In 15 random cases on flat metals, two more layers with a finer k-mesh and more vacuum changed barriers by a mean of 0.01 eV (2% of their mean size) and at most 0.03 eV, and adsorption energies by a mean of 0.04 eV (1% or less of their mean size) and at most 0.14 eV. In 1 case the larger cell gave no barrier. In one more the two cells' lowest sites were unlike structures, 2.8 eV apart.", "In 11 random cases on flat metals, a wider cell changed barriers by a mean of 0.01 eV (3% of their mean size) and at most 0.07 eV, and adsorption energies by a mean of 0.04 eV (1% of their mean size) and at most 0.11 eV. In one more the two cells' lowest sites were unlike structures, 1.1 eV apart."], "meanings": "An adsorption energy is from the clean slab and the free atom, and is negative where the atom binds. A barrier for hopping is the highest saddle on the lowest route that was found from the adatom's lowest site to a copy of it, less that site's energy. A structure counts as rearranged, and not as a site, if an atom of the slab has left its place, or if the adatom lies over 2 Å below where it would touch the slab from above (by covalent radii). In an exchange the adatom takes a surface atom's place, and that atom becomes the adatom. Its barrier also counts from the lowest site.", "doubts": ["Some of these results are doubtful; see the notes after them."], "energies_eV": {"barrier for hopping, in the easiest direction": {"PBEsol": 0.618, "r²SCAN+rVV10": 0.535, "RPBE": 0.58}, "barrier for hopping, in any other direction": {"PBEsol": 2.398, "r²SCAN+rVV10": 1.951, "RPBE": 1.979}, "barrier for exchange with a surface atom": {"PBEsol": 1.846, "r²SCAN+rVV10": 2.115, "RPBE": 1.797}, "adsorption energy": {"PBEsol": -5.847, "r²SCAN+rVV10": -4.992, "RPBE": -4.779}}, "agreement_between_methods": ["The barrier for hopping spans 0.083 eV among these 3 methods, or 14% of their mean size.", "The adsorption energy spans 1.068 eV among these 3 methods, or 21% of their mean size.", "Of the easiest hop and exchange, the easiest hop is lower in PBEsol, r²SCAN+rVV10 and RPBE.", "They agree on the sign of each energy that more than one of them gives."], "rates_per_second": {"about": "At 25, 100, 250 and 400 °C, for crossing one copy of that saddle from the site that its barrier counts from, by transition-state theory with no tunnelling or recrossing. Every method takes PBEsol's prefactors, which treat the adatom alone, on a held slab, as a quantum harmonic oscillator. The prefactors haven't been checked against measurements, and an error of 0.1 eV in a barrier changes a rate 49-fold at 25 °C and 5.6-fold at 400 °C.", "hopping, in the easiest direction": {"prefactor": "3.9e12, 3.8e12, 3.8e12, 3.8e12 (from vibrations of 3.4, 4.6 and 8.0 THz at the site, and 4.0 and 8.3 THz across the saddle)", "PBEsol": "1.4e2, 1.7e4, 4.3e6, 9.0e7", "r²SCAN+rVV10": "3.5e3, 2.3e5, 2.7e7, 3.8e8", "RPBE": "6.1e2, 5.6e4, 9.9e6, 1.7e8", "fastest_over_slowest": "25, 13, 6.3, 4.2"}, "hopping, in any other direction": {"prefactor": "8.6e12, 8.4e12, 8.3e12, 8.2e12 (from vibrations of 3.4, 4.6 and 8.0 THz at the site, and 2.9 and 5.4 THz across the saddle)", "PBEsol": "2.5e-28, 3.5e-20, 6.6e-11, 9.1e-6", "r²SCAN+rVV10": "9.1e-21, 3.8e-14, 1.3e-6, 2.0e-2", "RPBE": "3.1e-21, 1.6e-14, 7.1e-7, 1.3e-2", "fastest_over_slowest": "3.6e7, 1.1e6, 2.0e4, 2.2e3"}, "exchange with a surface atom": {"prefactor": "3.9e12, 3.8e12, 3.8e12, 3.8e12 (assumed to be that for hopping in the easiest direction, so these rates may be tenfold off or more)", "PBEsol": "2.4e-19, 4.5e-13, 6.3e-6, 5.8e-2", "r²SCAN+rVV10": "6.9e-24, 1.0e-16, 1.6e-8, 5.6e-4", "RPBE": "1.6e-18, 2.1e-12, 1.9e-5, 1.3e-1", "fastest_over_slowest": "2.4e5, 2.0e4, 1.2e3, 2.4e2"}}, "routes_in_PBEsol": {"barrier for hopping, in the easiest direction": "The route runs along the close-packed rows. On the corrected potential the route has 1 move, of 2.7 Å, and advances by (-2.7, 0.0) Å.", "barrier for hopping, in any other direction": "The route runs across the close-packed rows. On the corrected potential the route has 1 move, of 4.5 Å, and advances by (0.0, -4.5) Å.", "barrier for exchange with a surface atom": "On the corrected potential the W atom that is pushed out ends 5.2 Å from where the adatom was, across the close-packed rows."}, "sites_and_saddles_in_PBEsol": {"lowest site": {"nearest_neighbours_A": "1 W at 2.40, 2 W at 2.59, 1 W at 2.83", "height_over_the_clean_slab's_outermost_atom_A": 1.05, "most_displaced_atom_of_the_slab": "W, by 0.08 Å", "adatom's_Bader_charge_e": 0.45, "adatom's_Hirshfeld_moment_muB": 0.0, "change_in_the_work_function_eV": -0.11, "atoms_around_the_adatom_A": "V 0.00 0.00 0.00; W 0.89 0.00 -2.23; W -0.88 -2.21 -1.02; W -0.88 2.21 -1.02; W -1.88 0.00 -2.11; W 1.81 2.20 -1.03; W 1.81 -2.20 -1.03; W -0.08 2.24 -3.46; W -0.08 -2.24 -3.46"}, "saddle of the hop in the easiest direction": {"energy_over_the_lowest_site_eV": 0.618, "nearest_neighbours_A": "1 W at 2.32, 1 W at 2.57, 1 W at 2.58", "height_over_the_clean_slab's_outermost_atom_A": 1.06, "most_displaced_atom_of_the_slab": "W, by 0.15 Å", "adatom's_Bader_charge_e": 0.46, "adatom's_Hirshfeld_moment_muB": 0.0, "change_in_the_work_function_eV": -0.07, "adatom's_rough_share_of_the_motion_along_the_path": 0.95, "atoms_around_the_adatom_A": "V 0.00 0.00 0.00; W -0.31 0.00 -2.30; W 0.67 -2.27 -1.02; W 0.67 2.27 -1.02; W -2.03 -2.22 -1.03; W -2.03 2.22 -1.03; W 2.41 0.00 -2.10; W -3.04 0.00 -2.12; W 3.37 -2.23 -1.03; W 3.37 2.23 -1.03"}, "saddle of the hop in another direction": {"energy_over_the_lowest_site_eV": 2.398, "nearest_neighbours_A": "1 W at 2.51, 1 W at 2.53", "height_over_the_clean_slab's_outermost_atom_A": 2.12, "most_displaced_atom_of_the_slab": "W, by 0.05 Å", "adatom's_Bader_charge_e": 0.33, "adatom's_Hirshfeld_moment_muB": 3.0, "cell's_moment_muB": 3.52, "change_in_the_work_function_eV": -0.38, "adatom's_rough_share_of_the_motion_along_the_path": 0.98, "atoms_around_the_adatom_A": "V 0.00 0.00 0.00; W 1.36 0.00 -2.12; W -1.41 0.00 -2.11; W 0.33 2.24 -3.21; W 0.33 -2.24 -3.21; W 4.06 0.00 -2.10; W -0.58 0.00 -4.54; W -2.40 2.24 -3.21; W -2.40 -2.24 -3.21"}, "saddle of the exchange": {"energy_over_the_lowest_site_eV": 1.846, "nearest_neighbours_A": "1 W at 2.22, 1 W at 2.49", "height_over_the_clean_slab's_outermost_atom_A": 0.7, "most_displaced_atom_of_the_slab": "W, by 1.35 Å, with its neighbours 1 V at 2.22, 1 W at 2.52, 1 W at 2.74 Å", "adatom's_Bader_charge_e": 0.48, "adatom's_Hirshfeld_moment_muB": 0.0, "change_in_the_work_function_eV": -0.17, "adatom's_rough_share_of_the_motion_along_the_path": 0.46, "atoms_around_the_adatom_A": "V 0.00 0.00 0.00; W -0.04 -2.22 0.06; W -1.21 1.17 -1.84; W 1.60 1.12 -1.82; W 2.51 -1.12 -0.70; W -2.64 -1.12 -0.73; W 0.58 -1.10 -2.97; W -0.17 3.34 -0.69; W -2.10 -1.10 -3.15; W -1.21 -3.38 -1.85; W 1.61 -3.34 -1.82"}, "end of the exchange": {"nearest_neighbours_A": "1 W at 2.53, 1 W at 2.64, 1 W at 2.67, 1 W at 2.68, 1 W at 2.78, 1 W at 2.98, 1 W at 3.03", "height_over_the_clean_slab's_outermost_atom_A": -0.02, "most_displaced_atom_of_the_slab": "W, by 3.03 Å, with its neighbours 1 W at 2.42, 1 W at 2.62, 1 W at 2.63 Å", "place": "in the place of the atom that it pushed out", "adatom's_Bader_charge_e": 0.62, "adatom's_Hirshfeld_moment_muB": 0.0, "change_in_the_work_function_eV": -0.09, "atoms_around_the_adatom_A": "V 0.00 0.00 0.00; W 0.86 0.04 -2.37; W -0.89 -2.18 -1.19; W -2.67 0.01 0.06; W -0.94 2.26 -1.08; W 2.78 0.04 0.00; W -1.69 -2.20 1.09; W -1.87 0.05 -2.38; W 1.82 -2.18 -1.09; W 1.78 2.25 -1.08"}}, "in_the_other_searches": {"RPBE": {"lowest site": {"nearest_neighbours_A": "1 W at 2.44, 2 W at 2.65, 1 W at 2.89", "size_of_the_adatom's_moment_muB": 0.79}, "saddle of the easiest hop": {"nearest_neighbours_A": "1 W at 2.40, 2 W at 2.63", "size_of_the_adatom's_moment_muB": 1.2}}}, "clean_surface": {"work_function_eV": {"PBEsol": 4.35, "r²SCAN+rVV10": 4.4, "RPBE": 4.12}, "top_layer's_d_band_centre_from_the_Fermi_level_eV": {"PBEsol": {"W": -0.02}}, "largest_Hirshfeld_moment_of_an_atom_muB": {"PBEsol": 0.0, "r²SCAN+rVV10": 0.44, "RPBE": 0.0}}, "free_atom": {"moment_muB": {"PBEsol": 5.0, "r²SCAN+rVV10": 5.0, "RPBE": 5.0}, "has_fractional_occupations_in": ["PBEsol"], "note": "Each is that method's lowest state, while the real atom has 3 unpaired electrons (by ASE's table)."}, "notes_on_the_results": {"doubts": ["For the saddle of the exchange and clean slab, the program warned in r²SCAN+rVV10 that it couldn't confirm the electronic state as the lowest.", "The methods give the adatom unlike spins at its lowest site, with 0.0 μB in PBEsol, 2.2 μB in r²SCAN+rVV10 and 0.8 μB in RPBE.", "The clean slab is magnetic in r²SCAN+rVV10 (up to 0.44 μB on an atom), but not in PBEsol and RPBE. That magnetism may be an error of the functional, which its values then carry."]}, "run_times": ["r²SCAN+rVV10 relaxation of a bulk metal in the DFT code (1 atoms): 9 s on 8 vCPUs (AMD EPYC).", "r²SCAN+rVV10 relaxation of a clean slab (84 atoms): 4,214 s on 16 vCPUs (AMD EPYC).", "PBEsol relaxation of a bulk metal in the DFT code (1 atoms): 8 s on 8 vCPUs (AMD EPYC).", "PBEsol relaxation of a clean slab, 2 runs (84 atoms): 179 to 301 s each on 16 vCPUs (AMD EPYC).", "search for sites and paths on the learned potential PET-OMat-S v1.0.0 (85 atoms): 148 s on 8 vCPUs (AMD EPYC).", "PBEsol single points that steer the search in the DFT code, 6 runs (85 atoms): 13 to 22 s each on one H100.", "search for sites and paths on the learned potential PET-OMat-S v1.0.0, corrected to the DFT points so far, 8 runs (85 atoms): 143 to 389 s each on 8 vCPUs (AMD EPYC, Intel Xeon).", "PBEsol points that settle a minimum, and its search for lower states, in the DFT code, 3 runs (85 atoms): 48 to 54 s each on one H100.", "PBEsol points that settle a saddle, and its search for lower states, in the DFT code, 5 runs (85 atoms): 56 to 129 s each on one H100.", "PBEsol single point of a clean slab, with the search for lower states, in the DFT code (84 atoms): 324 s on 16 vCPUs (AMD EPYC).", "PBEsol states of a free atom in the DFT code (1 atoms): 22 s on 8 vCPUs (AMD EPYC).", "PBEsol single points for the adatom's vibrations in the DFT code, 3 runs (85 atoms): 23 to 38 s each on one H100.", "r²SCAN+rVV10 single point of a clean slab, with the search for lower states, in the DFT code (84 atoms): 3,521 s on 16 vCPUs (AMD EPYC).", "r²SCAN+rVV10 states of a free atom in the DFT code (1 atoms): 68 s on 8 vCPUs (AMD EPYC).", "r²SCAN+rVV10 points that settle a minimum, and its search for lower states, in the DFT code (85 atoms): 126 s on one H100.", "r²SCAN+rVV10 points that settle a saddle, and its search for lower states, in the DFT code, 4 runs (85 atoms): 144 to 1,155 s each on one H100.", "RPBE relaxation of a bulk metal in the DFT code (1 atoms): 7 s on 8 vCPUs (AMD EPYC).", "RPBE relaxation of a clean slab, 2 runs (84 atoms): 270 to 388 s each on 16 vCPUs (AMD EPYC).", "RPBE single point of a clean slab, with the search for lower states, in the DFT code (84 atoms): 469 s on 16 vCPUs (AMD EPYC).", "RPBE states of a free atom in the DFT code (1 atoms): 31 s on 8 vCPUs (AMD EPYC).", "RPBE points that settle a minimum, and its search for lower states, in the DFT code, 3 runs (85 atoms): 49 to 115 s each on one H100.", "RPBE points that settle a saddle, and its search for lower states, in the DFT code, 4 runs (85 atoms): 54 to 214 s each on one H100.", "RPBE single points that steer the search in the DFT code, 3 runs (85 atoms): 17 to 21 s each on one H100."]}